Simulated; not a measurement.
{"formula": "AgInSe2", "space_group": "Pna2_1", "property": "orbital make-up of the electronic states", "method": {"name": "r²SCAN+rVV10, with Löwdin's projections of the states", "program": "our DFT code", "known_error": "In our tests on 61 crystals, our DFT code and VASP agreed within 0.05 eV on a centre and 1 point on a share nine times in ten, but another choice of orbitals often changes a share by 10 to 60% of itself, and typically moves a centre by 0.1 eV, or by 0.3 for an early metal's d and 0.7 for a metal's p."}, "notes": ["Our DFT code projects the states on free atoms' orbitals, made orthogonal by Löwdin's method, and our own script averages over energy, so counts and shares are approximate.", "A shell's centre is the mean energy of the middle 80% of its filled states, over all its element's atoms, and its marks are the means around their 10% and 90% points. Its count includes its share of the bonds, so a formally empty shell has one too.", "Energies are from the valence-band top, and states are counted down to −12 eV, or −17 for In 5s, In 5p and Se 4p. A shell may have gaps between its marks, so its centre is a mean and needn't be a level. Weight in a distant band can pull a mark far out, and the centre too.", "The shares of the highest filled and the lowest empty state are means over any states that are degenerate with them. Those within 0.3 eV can differ, since a flatter band nearby can outweigh that state.", "These states are calculated without spin–orbit coupling, which would split In 5p and Se 4p.", "The remaining notes are on the crystal's structure and ground state.", "r²SCAN+rVV10 puts Cu's and Ag's filled d levels too high, so such a compound's gap is typically 0.6 to 1.1 eV too narrow, and can close."], "caution": "Some of these results are doubtful; see the notes after them.", "values": {"filled_shells": {"Ag 4d": {"electrons_per_atom": 9.8, "centre_eV": -3.16, "lower_mark_eV": -4.1, "upper_mark_eV": -1.3}, "In 5s": {"electrons_per_atom": 1.0, "centre_eV": -6.32, "lower_mark_eV": -12.8, "upper_mark_eV": -3.5}, "In 5p": {"electrons_per_atom": 1.6, "centre_eV": null, "lower_mark_eV": null, "upper_mark_eV": -1.5}, "Se 4p": {"electrons_per_atom": 4.7, "centre_eV": -2.77, "lower_mark_eV": -5.2, "upper_mark_eV": -0.7}}, "shares_within_0.3_eV_of_the_valence_band_top_percent": {"Se 4p": 72, "Ag 4d": 24, "In 5p": 1, "the rest": 3}, "shares_within_0.3_eV_of_the_conduction_band_bottom_percent": {"In 5s": 29, "Se 4p": 21, "Ag 4d": 2, "the rest": 48}, "shares_of_the_highest_filled_state_percent": {"Se 4p": 74, "Ag 4d": 23, "the rest": 2}, "shares_of_the_lowest_empty_state_percent": {"In 5s": 32, "Se 4p": 11, "the rest": 57}}, "structure": {"cell": {"a": 7.324, "b": 8.603, "c": 7.016}, "sites": [["Ag", "4a", 0.092, 0.1224, 0], ["In", "4a", 0.0772, 0.6256, 0.0053], ["Se", "4a", 0.072, 0.626, 0.6342], ["Se", "4a", 0.0867, 0.1253, 0.6249]], "relaxed_in": "r²SCAN+rVV10", "starting_structure": "a calculated one from the Open Quantum Materials Database"}, "ground_state": {"method": "r²SCAN+rVV10", "program": "our DFT code", "energy_above_hull_meV_per_atom": 0, "magnetic_order": "none"}, "notes_on_the_results": {"notes": ["Part of In 5p lies far down, among the s bands, which pull its lower mark down to −12.9 eV, and can pull its centre too, which comes out at −5.42 eV, so neither is given as a value.", "At the conduction-band bottom the band is so light that few k-points lie near it, so the shares within 0.3 eV of it may be off by 10 points.", "The rest of the states lies in shells that aren't named, such as most elements' outer s, or in no orbital, as between the atoms. At the conduction-band bottom it is so large that the named shells are a poor description. Most metals' empty p shells aren't projected on, so their neighbours' counts and shares take in part of that weight."]}, "run_times": {"this_property": ["Our DFT code, r²SCAN+rVV10 single point with density of states (16 atoms, 4×4×4 k-mesh, 448-point k-mesh for the density of states): 91 s on 16 vCPUs (AMD EPYC)."]}}